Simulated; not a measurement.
{"formula": "SrF2", "space_group": "Fm-3m", "property": "an insulator's band gap by Slater's half-occupation idea, a semilocal stand-in for GW", "method": {"name": "the DFT-1/2 method, starting from the crystal as relaxed in r²SCAN", "program": "VASP 6.6.1; Quantum ESPRESSO 7.5 for the free atoms' tabulated potentials", "run_in": "PBEsol-1/2", "in_general": "Ferreira, Marques and Teles's method (2008) adds to PBEsol the change in an atom's potential on losing half an electron, cut off to give the widest gap. It is self-consistent, without spin–orbit coupling. Quantum ESPRESSO's atomic code gives that change in the potential, and VASP the levels. Our own scripts trim the change, add it to the PAW data, choose the shells and radii, and find the band edges.", "caveats": ["Its base functional and its rule for d shells were kept here partly because the alternatives overshot measured gaps further, and this crystal may have been among those compared."]}, "values": {"band_gap_in_PBEsol-1/2_in_eV": 10.67, "excess_of_the_least_direct_gap_over_the_band_gap_in_PBEsol-1/2_in_eV": 0.02}, "structure": {"cell": {"a": 5.791}, "sites": [["Sr", "4a", 0, 0, 0], ["F", "8c", 0.25, 0.25, 0.25]], "relaxed_in": "r²SCAN", "starting_structure": "a measured one from the Crystallography Open Database"}, "notes_on_the_results": {"notes": ["Band gap in PBEsol-1/2, by VASP, on the structure that r²SCAN gave: 10.67 eV, indirect, from a point near k = (0.38, 0.38, 0) to Γ. The least direct gap is 10.69 eV, at Γ. Here k is in the reciprocal axes of the conventional cell.", "In plain PBEsol, the valence top's projection on the atoms' orbitals is 98% F p. Half an electron was taken from F 2p.", "The radius was scanned on a coarser k-mesh, where plain PBEsol gives a gap of 6.79 eV. With F 2p's potential cut off at 1.17, 1.37 and 1.61 Å, the gap is 10.27, 10.65 and 10.51 eV, so 1.42 Å was taken, at the peak of a curve through those.", "With the correction, the projection is 97% F p at the valence top, and 88% Sr s and 12% F s at the conduction bottom.", "Band gap in r²SCAN itself, by our DFT code in the ground state: 7.60 eV, indirect, from X to Γ."]}, "run_times": {"this_calculation": ["VASP, PBEsol-1/2 ground state and band-edge search, with the coarser runs that choose the correction (3 atoms, 6×6×6 k-mesh): 35 s on 16 vCPUs (AMD EPYC)."]}}